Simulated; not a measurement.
{"formula": "Zr3S", "space_group": "Cmcm", "property": "surface energy and work function", "of": {"face": "(1 0 0)", "termination": "Zr3S, with Zr3S at 1.82 Å beneath it as cut"}, "method": {"name": "r²SCAN on a slab", "program": "dft", "known_error": "In our r²SCAN tests, work functions were 0.2 eV too low on average and up to 0.7 (37 faces of 16 crystals), and five elements' mean surface energies within 21% of measurement; compounds' are untested."}, "notes": ["The surface stress is rough: in our test on one face of a metal, it went from 0.8 to 1.9 N/m with the mesh and the thickness.", "The cut breaks 37.2 Zr–Zr (2.99 to 3.63 Å) and 13.9 Zr–S (2.67 to 2.83 Å) bonds per nm², for the two new faces together.", "The slab is bare and stoichiometric. A learned potential (PET-OMat) chose its cut and starting positions, from which r²SCAN relaxed it. A reconstruction may have been missed, and no other thickness was tried."], "caution": "The crystal's structure or ground state is in some doubt; see the notes after the results.", "structure": {"cell": {"a": 3.634, "b": 10.164, "c": 8.474}, "sites": [["Zr", "4c", 0, 0.057, 0.25], ["Zr", "8f", 0, 0.3603, 0.046], ["S", "4c", 0, 0.7702, 0.25]], "relaxed_in": "r²SCAN", "starting_structure": "a calculated one from the Alexandria database", "slab": {"atoms": 48, "thickness_A": 10.9, "surface_cell": {"a": 8.47, "b": 10.16, "gamma": 90.0}}}, "values": {"surface_energy_J_per_m2": 1.72, "work_function_eV": 3.1, "tensile_surface_stress_averaged_over_directions_N_per_m": 2.3, "outer_atoms_move_out_from_slab_middle_A": {"Zr": {"least": -0.24, "greatest": -0.01}, "S": -0.04}}, "ground_state": {"method": "r²SCAN", "program": "dft", "energy_above_hull_meV_per_atom": 28, "magnetic_order": "none"}, "notes_on_the_results": {"notes": ["The remaining notes are on the crystal's structure and ground state.", "Learned potentials relaxed some other structures of this formula and put them higher, and DFT didn't calculate them, so one may still be lower."]}, "run_times": {"this_property": ["The learned potential PET-OMat, first guess at the structure, which DFT may not use (8 atoms): 9 s on 4 vCPUs (Intel Xeon).", "The learned potential PET-OMat, screening and relaxations of candidate slabs, 3 runs (at most 112 atoms): from 28 s (1 face) to 2.3 min (14 faces) on 16 vCPUs, summing to 3.3 min.", "r²SCAN relaxation in a fixed cell, 4 runs (cell with vacuum): from 29 s (24 atoms, 50 k-points, 6 steps) to 80 s (32 atoms, 40 k-points, 7 steps) on 16 vCPUs, summing to 3.3 min.", "r²SCAN single point, 2 runs: 65 s (8 atoms, 1,365 k-points) and 84 s (24 atoms, 105 k-points, cell with vacuum) on 4 vCPUs (Intel Xeon 6975P-C).", "r²SCAN single point, 6 runs: from 15 s (8 atoms, 1,512 k-points) to 75 s (32 atoms, 90 k-points, cell with vacuum) on 16 vCPUs (Intel Xeon), summing to 4.0 min.", "Together these used 3.0 vCPU-hours.", "These runs were for 4 cuts of its faces together."]}}